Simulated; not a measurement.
{"formula": "Ca3USc2As6", "space_group": "C2/m", "property": "effective masses", "method": {"name": "r²SCAN without spin–orbit coupling or phonons, as the bare bands' conductivity masses, averaged over each edge's carriers at 300 K", "program": "The DFT code and BoltzTraP2 26.3.1"}, "notes": ["A carrier's mass is the harmonic mean over directions.", "The distance to the next band is the least at one k-point, among the states within 0.1 eV of the edge.", "A density-of-states mass gives the effective density of states at 300 K, and can lie under the conductivity mass where a band isn't parabolic.", "In reality an actinide's 5f bands are much changed by spin–orbit coupling and by correlation, which are left out, so the figures for any edge that is made of them are only a rough guide.", "Coordinates of k are in the reciprocal axes of the conventional cell.", "The remaining notes are on the crystal's structure and ground state.", "With spin–orbit coupling a gap in r²SCAN is usually too narrow, so it needn't be nearer the real one than the gap without."], "caution": "Some of these results are doubtful; see the notes after them.", "structure": {"cell": {"a": 6.987, "b": 12.097, "c": 7.165, "beta": 108.91}, "sites": [["Ca", "2a", 0, 0, 0], ["Ca", "4g", 0, 0.3318, 0], ["U", "2d", 0, 0.5, 0.5], ["Sc", "4h", 0, 0.1663, 0.5], ["As", "4i", 0.2453, 0, 0.7227], ["As", "8j", 0.2392, 0.3352, 0.7239]], "relaxed_in": "r²SCAN", "starting_structure": "a calculated one from the Alexandria database"}, "values": {"electron_mass_mₑ": 15, "electron_masses_by_direction_mₑ": {"along b": 12, "at 3° from a": 16, "at 3° from the normal to the ab plane": 21}, "electron_density_of_states_mass_mₑ": 12, "effective_density_of_conduction_states_at_300_K_per_cm3": 1e+21, "conduction_bottom_at": "near k = (0.64, 0.01, −0.34)", "distance_to_the_next_conduction_band_eV": 0.15, "hole_mass_mₑ": 1.7, "hole_masses_by_direction_mₑ": {"at 4° from the normal to the bc plane": 1.4, "along b": 1.8, "at 4° from c": 1.8}, "hole_density_of_states_mass_mₑ": 2.7, "effective_density_of_valence_states_at_300_K_per_cm3": 1.1e+20, "valence_top_at": "Γ", "distance_to_the_next_valence_band_eV": 0.0}, "ground_state": {"method": "r²SCAN", "program": "dft", "energy_above_hull_meV_per_atom": 36, "magnetic_order": "none"}, "notes_on_the_results": {"notes": ["HSE06 puts the conduction bottom at zone-boundary point k = (0, 1, 0.5), so the electrons' masses may differ from these.", "The remaining notes are on the crystal's structure and ground state.", "At its size, the gap in r²SCAN is typically 20 to 40% too narrow, by our tests, and can be under half the real one."], "on_the_method": {"known_error": "We have no test on bands as narrow as its electrons', whose masses depend strongly on the functional, and whose real carriers often hop as small polarons."}}, "run_times": {"this_property": ["r²SCAN single point with band energies, 6 runs (12 atoms, 84 k-points): from 12 s (bands at 63 k-points) to 72 s (bands at 268 k-points) on 16 vCPUs, summing to 3.1 min.", "r²SCAN single point with band energies (12 atoms, 84 k-points, bands at 1 k-point): 33 s on 4 vCPUs (Intel Xeon).", "BoltzTraP2, band interpolation and Boltzmann transport (12 atoms, 10 bands, 674 irreducible k-points): 31 s on 4 vCPUs (Intel Xeon).", "Together these used 54 vCPU-minutes."]}}